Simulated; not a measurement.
{"formula": "Cu2AgAu3", "space_group": "P4/mmm", "property": "electric field gradients and quadrupole couplings", "method": {"name": "r²SCAN", "program": "dft", "known_error": "These runs use's own PAW data, which differ from the ground state's."}, "notes": ["The gradients are for atoms at rest. Vzz is the tensor's principal value of largest size. A coupling is the size of eQVzz/h, for the isotope's tabulated quadrupole moment Q (Stone, IAEA, INDC(NDS)-0833, 2021). A site's number counts its element's sites in the structure's order.", "Spin–orbit coupling is left out, which can move the gradients at and beside Au. In our tests it moved some heavy elements' by next to nothing, and Bi's in Bi₂Se₃ by over half."], "caution": "Some of these results are doubtful; see the notes after them.", "structure": {"cell": {"a": 2.878, "c": 11.208}, "sites": [["Cu", "2g", 0, 0, 0.3432], ["Ag", "1a", 0, 0, 0], ["Au", "1d", 0.5, 0.5, 0.5], ["Au", "2h", 0.5, 0.5, 0.1876]], "relaxed_in": "r²SCAN", "starting_structure": "a calculated one from the Alexandria database"}, "values": {"sites": {"Cu": {"Vzz_1e21_V_per_m2": -0.82, "asymmetry": 0.0, "isotope": "63Cu", "quadrupole_coupling_size_MHz": 4.36, "highest_NQR_line_MHz": 2.18}, "Ag": {"Vzz_1e21_V_per_m2": -2.11, "asymmetry": 0.0}, "Au1": {"Vzz_1e21_V_per_m2": 5.92, "asymmetry": 0.0, "Vzz_axis": "along c", "isotope": "197Au", "quadrupole_coupling_size_MHz": 78.3, "highest_NQR_line_MHz": 39.1}, "Au2": {"Vzz_1e21_V_per_m2": 6.28, "asymmetry": 0.0, "Vzz_axis": "along c", "isotope": "197Au", "quadrupole_coupling_size_MHz": 83.1, "highest_NQR_line_MHz": 41.6}}}, "ground_state": {"method": "r²SCAN", "program": "dft", "energy_above_hull_meV_per_atom": 0, "magnetic_order": "none"}, "notes_on_the_results": {"notes": ["At Au1, a coarser mesh of k-points changes the gradient by 6%.", "By Löwdin's projections in the DFT code, Au1's d orbitals hold 9.76 electrons, and dxy + dx²−y² − (dxz + dyz)/2 − dz² is −0.01, with z along the axis of Vzz; Au2's d orbitals hold 9.77 electrons, and dxy + dx²−y² − (dxz + dyz)/2 − dz² is −0.01, with z along the axis of Vzz. These counts move charge from anions to cations, so they compare only between sites with like neighbours, and to about 0.03 electron. A positive imbalance makes Vzz more positive, but uneven p orbitals, which aren't counted, often outweigh it.", "The gradient at Au1 and Au2 is less sure than the known error says. Those of linear gold(I) were 11 to 38% too small, and those of square-planar gold(III) up to 1.9 mm/s off, most of all where the measured one is near zero.", "At Cu and Ag, a coarser mesh of k-points may change the gradient by up to a quarter, or by 0.04 × 10²¹ V/m² where it is small."]}, "run_times": {"this_property": ["r²SCAN single point with electric field gradients (6 atoms, 4,000 k-points): 1.9 min on 4 vCPUs (Intel Xeon).", "r²SCAN single point with electric field gradients on a coarser k-mesh as a check (6 atoms, 1,936 k-points): 15 s on 4 vCPUs (Intel Xeon).", "r²SCAN single point (6 atoms, 864 k-points): 19 s on 4 vCPUs (AMD EPYC).", "Together these used 9.7 vCPU-minutes."]}}